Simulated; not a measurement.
{"formula": "CaZn2Ga3", "space_group": "Immm", "property": "optical response and colour of a metal", "method": {"name": "r²SCAN", "program": "dft", "known_error": "In our tests on 21 metals, its reflectance near 633 nm missed the measured one by 4 percentage points in the median, but by 19 to 28 in copper, TiN and AuAl₂, and in an earlier test by 38 in VN."}, "notes": ["The spectrum is that of independent particles, without local fields or spin–orbit coupling. The free electrons' damping isn't calculated, but taken as 0.1 eV. The transitions between bands are smeared by 0.1 eV, and their lifetimes, which would smooth peaks and dips, are left out.", "A reflectance is a flat surface's at normal incidence, and the colour is that of its mirror reflection in daylight. They and ε are means over polarisations. The film is free-standing and has that mean ε, and the sunlight is AM1.5G. The sphere is far smaller than the wavelength, and a value for a range is a mean over photon energy.", "The lowest plasmon is taken as the first energy at which ε₁ rises through zero with an ε₂ under 2, or under 5 if that zero is sharp. The strongest peak of energy loss can lie far higher. Over 8 eV ε₁ often grazes zero, so the plasmon can be many eV wide, and another zero could have counted. Its energy hasn't been tested against measurement."], "structure": {"cell": {"a": 4.371, "b": 7.476, "c": 13.703}, "sites": [["Ca", "4i", 0, 0, 0.3663], ["Zn", "4g", 0, 0.3361, 0], ["Zn", "4j", 0.5, 0, 0.1911], ["Ga", "4h", 0, 0.3372, 0.5], ["Ga", "8l", 0, 0.1967, 0.1687]], "relaxed_in": "r²SCAN", "starting_structure": "a calculated one from the Alexandria database"}, "values": {"unscreened_plasma_energy_of_free_electrons_eV": 5.41, "least_unscreened_plasma_energy_over_polarisations_eV": 3.94, "polarisation_of_plasmon_and_onset": "along c", "lowest_plasmon_eV": 13.21, "interband_onset_eV": null, "reflectance_percent": {"450 nm": 68, "550 nm": 73, "633 nm": 73, "650 nm": 73}, "permittivity_at_633_nm": {"ε1": -15, "ε2": 27}, "interband_ε2": {"0.5 eV": 93, "0.75 eV": 68, "1 eV": 57, "1.25 eV": 50, "1.5 eV": 37, "2 eV": 26, "3 eV": 13, "5 eV": 4.4}, "plasmonic_quality_−ε1/ε2_at_633_nm": 0.57, "colour_CIELAB": {"L*": 88, "a*": -1, "b*": 3, "C*": 3}, "sunlight_absorbed_by_an_opaque_piece_percent": 27, "daylight_through_a_10_nm_film_percent": 15, "width_of_hyperbolic_range_eV": 0.0, "absorption_of_a_small_sphere_in_water_um2_per_um3": {"400 to 700 nm": 11, "700 to 1350 nm": 2.6}, "mean_interband_ε2_from_800_to_2500_nm": 59}, "ground_state": {"method": "r²SCAN", "program": "dft", "energy_above_hull_meV_per_atom": 128, "magnetic_order": "none"}, "notes_on_the_results": {"notes": ["The free electrons' plasma energy is 5.41 eV (5.5 along a, 3.9 along b and 6.5 along c). The plasmon is given for light polarised along c, where the crystal conducts best. With the transitions between bands, the lowest plasmon lies at 13.21 eV, where that polarisation's ε₁ rises through zero and ε₂, with the free electrons' part, is 0.32.", "For light polarised along c, the ε₂ of the transitions between bands is already over 1 at 0.3 eV, the lowest energy that is looked at, so no onset is given. A clear window, in which it stays under 1 just above the plasmon, is looked for only where the plasmon lies under 5 eV.", "At 633 nm, by axis, ε is −19 + 27i along a, −2.7 + 40i along b and −25 + 16i along c. Depending on the polarisation, it reflects 73% along a, 65% along b and 82% along c, a contrast of 17 points.", "The absorption of a small sphere of it in water has no strong, clear peak between 0.5 and 5 eV, but rises to 97 μm² per μm³ by 5 eV. The sphere's plasmon needs ε₁ near −3.5 and a small ε₂.", "From 0.75 eV to 1.81 eV, ε₁ is negative for one polarisation and positive for another. But to count as hyperbolic it has to be larger in size than ε₂ in both, and no such range is 0.05 eV wide. Within that stretch it comes nearest at 0.88 eV, where ε is −23 + 59i along a, 7.2 + 52i along b and −65 + 88i along c."]}, "run_times": {"this_property": ["r²SCAN single point with independent-particle optics (12 atoms, 300 k-points, 150-point k-mesh for the optics, 150 bands, k·p interpolation between the k-points): 3.0 min on 4 vCPUs (Intel Xeon)."]}}